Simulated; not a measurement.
{"formula": "Ni2V2O7", "space_group": "P2_1/c", "property": "electronic permittivity and Born charges", "method": {"name": "HSE06 perturbation theory, with the ions held, on the structure from r²SCAN+U (U = 2.4 eV on Ni and 1 eV on V), in its magnetic order", "program": "dft", "known_error": "In our tests of HSE06 on 15 magnetic insulators, beside four in which it gave no value or didn't finish, the electronic permittivity was typically 6% from the measured one, and no crystal's mean error was much over 10%, except in two compounds of Eu, whose values were 20 and 51% too high."}, "notes": ["The indices and the reflectance, at normal incidence, hold well below the gap and above the vibrations, and the polarisability is by Clausius and Mossotti's relation. A single permittivity is a mean over directions, and the single index and the reflectance follow from the mean electronic permittivity. The principal indices are listed lowest first, and the birefringence is their spread.", "Tensors have x along a and y in the plane of a and b, and a Born tensor is that of the atom at its site's listed position, with a row for each direction of the field. An element's sites are numbered in the structure's order.", "The structure's stability wasn't tested in HSE06.", "The remaining notes are on the crystal's structure and ground state.", "In our tests on oxides of divalent Mn or Ni, the gap in r²SCAN with a U was mostly too narrow, by up to 1.8 eV.", "r²SCAN+U can choose the wrong magnetic order, or give one to a crystal that really has none."], "caution": "The crystal's structure or ground state is in some doubt; see the notes after the results.", "values": {"electronic_permittivity": 4.45, "refractive_index": 2.11, "principal_refractive_indices": [2.027, 2.149, 2.152], "birefringence": 0.124, "reflectance_below_the_gap": 0.127, "electronic_polarisability_Å3_per_formula_unit": 16.0, "electronic_permittivity_tensor": [[4.37, 0, 0.26], [0, 4.62, 0], [0.26, 0, 4.37]], "born_charges_e": [{"site": "Ni1", "mean": 2.42, "tensor": [[2.51, -0.12, -0.09], [0.09, 2.41, 0.06], [0.22, -0.38, 2.34]]}, {"site": "Ni2", "mean": 2.46, "tensor": [[2.53, -0.27, 0.03], [0.18, 2.39, 0.48], [0.05, 0.69, 2.46]]}, {"site": "V1", "mean": 4.19, "tensor": [[3.76, 0.33, 0.35], [-0.02, 4.33, -0.15], [0.44, -0.34, 4.48]]}, {"site": "V2", "mean": 4.11, "tensor": [[4.0, -0.18, 0.81], [0.36, 4.77, -0.42], [0.41, -0.63, 3.56]]}, {"site": "O1", "mean": -1.87, "tensor": [[-2.78, -0.96, -0.73], [-1.14, -1.43, -0.63], [-0.79, -0.55, -1.4]]}, {"site": "O2", "mean": -1.96, "tensor": [[-2.63, -1.36, -0.28], [-1.47, -2.23, -0.24], [-0.43, -0.41, -1.01]]}, {"site": "O3", "mean": -1.79, "tensor": [[-0.88, 0.22, 0.03], [0.38, -1.83, -0.92], [0.26, -1.24, -2.68]]}, {"site": "O4", "mean": -1.93, "tensor": [[-1.07, -0.64, 0.67], [-0.56, -2.13, 1.13], [0.57, 1.42, -2.6]]}, {"site": "O5", "mean": -1.45, "tensor": [[-0.75, -0.28, 0.24], [-0.37, -2.27, 1.02], [0.32, 0.68, -1.34]]}, {"site": "O6", "mean": -2.16, "tensor": [[-1.8, -0.76, -0.26], [-0.62, -2.49, -1.59], [-0.29, -1.48, -2.18]]}, {"site": "O7", "mean": -2.02, "tensor": [[-2.89, -1.11, -0.79], [-1.14, -1.52, -0.68], [-0.76, -0.58, -1.64]]}]}, "structure": {"cell": {"a": 6.533, "b": 8.295, "c": 9.36, "beta": 99.97}, "sites": [["Ni", "4e", 0.1464, 0.1215, 0.4633], ["Ni", "4e", 0.3035, 0.1127, 0.1792], ["V", "4e", 0.1942, 0.0191, 0.8128], ["V", "4e", 0.3621, 0.7404, 0.0314], ["O", "4e", 0.0282, 0.0836, 0.2477], ["O", "4e", 0.1466, 0.6206, 0.9932], ["O", "4e", 0.1692, 0.1308, 0.9599], ["O", "4e", 0.2558, 0.1416, 0.6813], ["O", "4e", 0.3207, 0.6257, 0.6519], ["O", "4e", 0.3962, 0.6305, 0.3762], ["O", "4e", 0.4272, 0.1261, 0.3949]], "relaxed_in": "r²SCAN+U (U = 2.4 eV on Ni and 1 eV on V)", "starting_structure": "a measured one from the Crystallography Open Database"}, "ground_state": {"method": "r²SCAN+U", "program": "dft", "energy_above_hull_meV_per_atom": 0, "magnetic_order": "antiferromagnetic", "kind_of_order_is_decided_in_this_method": false}, "notes_on_the_results": {"notes": ["The remaining notes are on the crystal's structure and ground state.", "The magnetic order is undecided, since the lowest states are too close to rank with confidence."]}, "run_times": {"this_property": ["HSE06 single point (44 atoms, 12 k-points, spin-polarised): 7.0 min on 16 vCPUs (AMD EPYC).", "HSE06 DFPT permittivity and Born charges with their ground state (44 atoms, 12 k-points, spin-polarised): 37 min on 32 vCPUs (AMD EPYC).", "Together these used 22 vCPU-hours."]}}